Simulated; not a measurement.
{"formula": "C13H23BrO", "space_group": "P2_1", "property": "relaxed structure and formation energy", "method": {"name": "r²SCAN+rVV10", "program": "dft", "known_error": "On molecular and organic crystals with hydrogen in our tests, none with a Hubbard U, it put 14 formation energies 0.1 eV per atom below their measured enthalpies, and made volumes 5% too small, on average. Its competing phases and elements may have used any of our builds. Put on one zero, their energies agreed within 0.13 meV per atom in nine of ten, but about one magnetic run in fifty ended in another state."}, "notes": ["The hull is built from a list of measured and predicted phases of these elements, in the same method. Most of those were relaxed by a learned potential and then loosely by DFT, which in a few left the potential's cell as it was.", "The formation energy leaves out zero-point energy, which matters with so much hydrogen.", "The cohesive energy is relative to free atoms, and not to free molecules.", "An organic compound can lie far above the hull and still keep, since its bonds change only over high barriers.", "The groups are judged by their atoms' distances, and leave out bonds to metals.", "A label such as C1 counts that element's sites, in the structure's order.", "The formation energy is relative to graphite, H₂ molecules, O₂ molecules and solid Br₂.", "Our list of phases has no other structure of this formula, so none was compared.", "In a crystal of molecules, the gap in r²SCAN+rVV10 was typically 35 to 45% narrower than by G₀W₀ in our tests."], "values": {"formation_energy_eV_per_atom": -0.205, "energy_above_hull_meV_per_atom": 73, "cohesive_energy_eV_per_atom": 4.37, "band_gap_eV": 4.37, "gap_is_direct": true, "least_direct_gap_eV": 4.37, "density_g_per_cm3": 1.49, "volume_Å3_per_atom": 8.09, "magnetic_order": "none", "covalent_groups_of_non_metals_per_formula_unit": {"C13H23BrO": 1}, "dimensions_of_bonding": 0, "is_polar": true, "nearest_neighbours_Å": {"H–O": 0.97, "C–H": 1.09, "C–O": 1.43, "C–C": 1.51, "C–Br": 2.02}, "neighbours": {"C1, C3, C5, C8 and C11": "2 H at 1.09 to 1.10 Å (106 to 107° apart) and 2 C at 1.51 to 1.54 Å (C–C–C 111 to 118°)", "C2 and C7": "1 H at 1.10 Å and 3 C at 1.52 to 1.55 Å", "C4, C9 and C13": "3 H at 1.09 to 1.10 Å and 1 C at 1.52 to 1.53 Å", "C6": "1 O at 1.43 Å and 3 C (2 at 1.53 and 1 at 1.54 Å)", "C10": "1 H at 1.09 Å, 2 C at 1.51 Å (C–C–C 113°) and 1 Br at 2.02 Å", "C12": "4 C (2 at 1.53, 1 at 1.54 and 1 at 1.55 Å)", "H1, H2, H3, H4, H5, H6, H7, H8, H9, H10, H11, H12, H13, H14, H15, H16, H17, H18, H19, H21, H22 and H23": "1 C at 1.09 to 1.10 Å", "H20": "1 O at 0.97 Å, facing 1 Br at 2.44 Å (O–H···Br 177°)", "O": "1 H at 0.97 Å and 1 C at 1.43 Å", "Br": "1 C at 2.02 Å"}, "lowest_mixture_of_other_formulas": [{"formula": "CH4", "space_group": "I-43m", "share_of_atoms": 0.658, "formation_energy_eV_per_atom": -0.258, "structure_is_from": "the Materials Project"}, {"formula": "C", "share_of_atoms": 0.21}, {"formula": "(H3O)Br", "space_group": "R3m", "share_of_atoms": 0.132, "formation_energy_eV_per_atom": -0.827, "structure_is_from": "the Materials Project"}], "energy_above_that_mixture_meV_per_atom": 73}, "structure": {"cell": {"a": 6.524, "b": 7.87, "c": 12.064, "beta": 96.72}, "sites": [["C", "2a", 0.0249, -0.0016, 0.1822], ["C", "2a", 0.0302, 0.8823, 0.2837], ["C", "2a", 0.0444, 0.9881, 0.3904], ["C", "2a", 0.1577, 0.266, 0.7264], ["C", "2a", 0.181, 0.2372, 0.0858], ["C", "2a", 0.2059, 0.1239, 0.1896], ["C", "2a", 0.2082, 0.231, 0.2967], ["C", "2a", 0.2244, 0.1127, 0.398], ["C", "2a", 0.3179, 0.5, 0.3996], ["C", "2a", 0.3243, 0.388, 0.0889], ["C", "2a", 0.3391, 0.4836, 0.198], ["C", "2a", 0.3668, 0.3789, 0.3067], ["C", "2a", 0.4097, 0.8187, 0.6641], ["H", "2a", 0.0279, 0.9217, 0.1063], ["H", "2a", 0.0251, 0.2919, 0.0794], ["H", "2a", 0.0594, 0.9034, 0.4631], ["H", "2a", 0.055, 0.2917, 0.29], ["H", "2a", 0.1006, 0.5583, 0.6078], ["H", "2a", 0.1208, 0.5694, 0.8273], ["H", "2a", 0.1539, 0.1818, 0.6541], ["H", "2a", 0.1661, 0.186, 0.8011], ["H", "2a", 0.1706, 0.8052, 0.2872], ["H", "2a", 0.1569, 0.5416, 0.3874], ["H", "2a", 0.1886, 0.1606, 0.0107], ["H", "2a", 0.1895, 0.5494, 0.1947], ["H", "2a", 0.2288, 0.1872, 0.4747], ["H", "2a", 0.3001, 0.3408, 0.7309], ["H", "2a", 0.2796, 0.4736, 0.0194], ["H", "2a", 0.305, 0.9273, 0.6632], ["H", "2a", 0.3464, 0.4405, 0.4816], ["H", "2a", 0.3694, 0.0421, 0.4025], ["H", "2a", 0.3649, 0.7245, 0.7225], ["H", "2a", 0.3977, 0.9677, 0.1284], ["H", "2a", 0.3899, 0.7628, 0.5806], ["H", "2a", 0.4162, 0.6128, 0.4008], ["H", "2a", 0.4559, 0.5836, 0.2003], ["O", "2a", 0.3963, 0.0314, 0.1971], ["Br", "2a", 0.3949, 0.8188, 0.9507]], "relaxed_in": "r²SCAN+rVV10", "before_relaxation": {"source": "a measured one from the Crystallography Open Database", "space_group": "P2_1", "cell": {"a": 6.624, "b": 8.063, "c": 12.29, "beta": 96.19}, "sites": [["C", "2a", 0.0333, 0, 0.1816], ["C", "2a", 0.0368, 0.8862, 0.2809], ["C", "2a", 0.0512, 0.9881, 0.3854], ["C", "2a", 0.1487, 0.2721, 0.7285], ["C", "2a", 0.1886, 0.2341, 0.0871], ["C", "2a", 0.2103, 0.1237, 0.1883], ["C", "2a", 0.2135, 0.2259, 0.294], ["C", "2a", 0.2272, 0.1107, 0.3928], ["C", "2a", 0.3191, 0.49, 0.3961], ["C", "2a", 0.3308, 0.3818, 0.0898], ["C", "2a", 0.3447, 0.4743, 0.1977], ["C", "2a", 0.369, 0.3714, 0.3043], ["C", "2a", 0.4097, 0.8105, 0.668], ["H", "2a", 0.0369, 0.9311, 0.1152], ["H", "2a", 0.0472, 0.2756, 0.0761], ["H", "2a", 0.0689, 0.9126, 0.4492], ["H", "2a", 0.0767, 0.2791, 0.2909], ["H", "2a", 0.0773, 0.5497, 0.6115], ["H", "2a", 0.0961, 0.5626, 0.8261], ["H", "2a", 0.1402, 0.1974, 0.6653], ["H", "2a", 0.1523, 0.2067, 0.7959], ["H", "2a", 0.1609, 0.8152, 0.2832], ["H", "2a", 0.1751, 0.5202, 0.3849], ["H", "2a", 0.2107, 0.1651, 0.0228], ["H", "2a", 0.2206, 0.5427, 0.198], ["H", "2a", 0.2265, 0.1776, 0.4603], ["H", "2a", 0.2725, 0.3391, 0.7303], ["H", "2a", 0.2721, 0.4606, 0.032], ["H", "2a", 0.3163, 0.9043, 0.6706], ["H", "2a", 0.3483, 0.4349, 0.4671], ["H", "2a", 0.3569, 0.0488, 0.3975], ["H", "2a", 0.3788, 0.7265, 0.7214], ["H", "2a", 0.389, 0.9777, 0.137], ["H", "2a", 0.394, 0.7621, 0.5944], ["H", "2a", 0.4023, 0.5904, 0.3946], ["H", "2a", 0.4612, 0.5516, 0.1997], ["O", "2a", 0.3989, 0.0322, 0.1952], ["Br", "2a", 0.3962, 0.8141, 0.9503]]}}, "measured": ["Measured at 193 K: a = 6.624 Å, b = 8.063 Å, c = 12.290 Å and β = 96.19° (Journal of Organic Chemistry, 2006; COD 4021495). The relaxed volume is 5.7% smaller. In the measured cell, the relaxed fractional coordinates put every atom but H within 0.10 Å of its measured place, and every H within 0.24 Å. A measured place of H is often rough, above all where it was found with X-rays, which hardly see H and put it too near the atom that it is bonded to."], "notes_on_the_results": {"notes": ["DFT reaches this structure both by itself and after a learned potential has taken the relaxation's first steps. No distortion of lower symmetry was looked for, except any that an order of spins or orbitals brings, so the crystal may be unstable against one.", "Its volume ends 6% smaller than in the measured structure from which it began. The calculation leaves out thermal and zero-point expansion.", "The strongest bonds, judged by their lengths, form separate C₁₃H₂₃OBr groups, and the shortest contact between those is H–H at 2.23 Å. Between atoms other than H it is O–Br at 3.41 Å.", "No moments survive from a start with parallel spins.", "The band gap is direct, at Γ. The conduction bands are as low at the zone-boundary point k = (0, 0, 0.5), to within 0.01 eV. Here k is in the reciprocal axes of the conventional cell."]}, "run_times": {"relaxation_and_ground_state": ["The learned potential PET-MAD, first guess at the structure, which DFT may not use (76 atoms): 52 s on 4 vCPUs (AMD EPYC).", "r²SCAN+rVV10 single point, 2 runs (76 atoms, 18 k-points, spin-polarised): 19 to 20 s each on 16 vCPUs (AMD EPYC).", "r²SCAN+rVV10 relaxation, 4 runs (76 atoms): from 17 s (12 k-points, 5 steps) to 40 s (18 k-points, 10 steps) on 16 vCPUs (AMD EPYC), summing to 1.9 min.", "r²SCAN+rVV10 single point with band energies, 5 runs (76 atoms, 16 k-points): from 13 s (bands at 8 k-points) to 53 s (bands at 68 k-points) on 16 vCPUs, summing to 2.1 min.", "Together these used 78 vCPU-minutes."]}}